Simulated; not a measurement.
{"formula": "NaSrYBr6", "space_group": "P-31c", "property": "effective masses", "method": {"name": "r²SCAN+rVV10 without spin–orbit coupling or phonons, as the bare bands' conductivity masses, averaged over each edge's carriers at 300 K", "program": "The DFT code and BoltzTraP2 26.3.1", "known_error": "In our tests against HSE06 with spin–orbit coupling, r²SCAN's mean masses were 8% off for the electrons of 12 semiconductors and 13% off for the holes of nine, which were mostly too light."}, "notes": ["A carrier's mass is the harmonic mean over directions.", "The distance to the next band is the least at one k-point, among the states within 0.1 eV of the edge.", "The remaining notes are on the crystal's structure and ground state.", "The gap of a halide in r²SCAN+rVV10 is typically 25 to 35% too narrow, by our tests."], "structure": {"cell": {"a": 7.405, "c": 12.643}, "sites": [["Na", "2b", 0, 0, 0], ["Sr", "2c", "1/3", "2/3", 0.25], ["Y", "2d", "2/3", "1/3", 0.25], ["Br", "12i", 0.0247, 0.3557, 0.6235]], "relaxed_in": "r²SCAN+rVV10", "starting_structure": "a calculated one from the Alexandria database"}, "values": {"electron_mass_mₑ": 2.3, "electron_masses_by_direction_mₑ": {"in the ab plane": 1.7, "along c": 6.9}, "electron_density_of_states_mass_mₑ": 6.0, "effective_density_of_conduction_states_at_300_K_per_cm3": 3.7e+20, "conduction_bottom_at": "M", "distance_to_the_next_conduction_band_eV": 0.0, "hole_mass_mₑ": 1.9, "hole_masses_by_direction_mₑ": {"in the ab plane": 5.2, "along c": 0.83}, "hole_density_of_states_mass_mₑ": 2.3, "effective_density_of_valence_states_at_300_K_per_cm3": 8.8e+19, "valence_top_at": "Γ", "distance_to_the_next_valence_band_eV": 0.04}, "ground_state": {"method": "r²SCAN+rVV10", "program": "dft", "energy_above_hull_meV_per_atom": 23, "magnetic_order": "none"}, "run_times": {"this_property": ["r²SCAN+rVV10 single point with band energies, 5 runs (18 atoms, 18 k-points): from 7 s (bands at 24 k-points) to 35 s (bands at 320 k-points) on 16 vCPUs, summing to 93 s.", "BoltzTraP2, band interpolation and Boltzmann transport (18 atoms, 12 bands, 390 irreducible k-points): 7 s on 4 vCPUs (AMD EPYC).", "Together these used 25 vCPU-minutes."]}}